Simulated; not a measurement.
{"formula": "NiRuZnGe", "space_group": "F-43m", "property": "plasma frequency and Fermi velocity", "method": {"name": "r²SCAN", "program": "The DFT code and BoltzTraP2 26.3.1", "known_error": "In our tests on 28 metals, its plasma frequencies missed the measured ones by 13% in the median and were mostly too high, most of all in the magnets Fe and FeSn, at 1.7 and 2.6 times the measured."}, "notes": ["BoltzTraP2 interpolated the bands from 145 irreducible k-points. The sums over the Fermi surface are at 300 K, without spin–orbit coupling. The plasma frequency is Drude's, unscreened. All electrons are taken to have one mean free path λ, which isn't calculated. Correlations that make electrons heavier are left out."], "structure": {"cell": {"a": 5.871}, "sites": [["Ni", "4a", 0, 0, 0], ["Ru", "4b", 0.5, 0.5, 0.5], ["Zn", "4c", 0.25, 0.25, 0.25], ["Ge", "4d", 0.75, 0.75, 0.75]], "relaxed_in": "r²SCAN", "starting_structure": "a calculated one from the Open Quantum Materials Database"}, "values": {"plasma_frequency_eV": 5.23, "rms_fermi_velocity_1e5_m_per_s": 5.42, "resistivity_times_mean_free_path_1e-16_ohm_m2": 11.5}, "ground_state": {"method": "r²SCAN", "program": "dft", "energy_above_hull_meV_per_atom": 89, "magnetic_order": "none"}, "notes_on_the_results": {"notes": ["On their own k-mesh, these sums have 0.45 states per eV and atom at the Fermi level."]}, "run_times": {"this_property": ["r²SCAN single point with band energies, 3 runs (4 atoms, 1,024 k-points): from 10 s (bands at 56 k-points) to 23 s (bands at 320 k-points) on 4 vCPUs (Intel Xeon), summing to 48 s.", "BoltzTraP2, band interpolation and Boltzmann transport, 2 runs (4 atoms, 5 bands): 15 s (56 irreducible k-points) and 17 s (145 irreducible k-points) on 4 vCPUs (AMD EPYC).", "Together these used 5.3 vCPU-minutes."]}}